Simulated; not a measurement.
{"formula": "K2LiMgCl5", "space_group": "Cmc2_1", "property": "spin–orbit splittings at the band edges", "method": {"name": "r²SCAN with spin–orbit coupling", "program": "dft", "known_error": "In our tests on 11 semiconductors with no atom heavier than tellurium, r²SCAN's split-off energies were typically 5% under the measured ones (in Carrier and Wei, arXiv:cond-mat/0403409), while its gaps are usually too narrow, and its spin splittings have had only one test against measurement (Sakano et al., arXiv:1205.3005)."}, "notes": ["The bands, and so the gap, were made self-consistent with spin–orbit coupling, with no atom moved.", "The remaining notes are on the crystal's structure and ground state.", "The gap of a halide in r²SCAN+rVV10 is typically 25 to 35% too narrow, by our tests."], "values": {"r²SCAN_gap_without_the_coupling_eV": 5.67, "r²SCAN_gap_with_the_coupling_eV": 5.67, "valence_top_at": "Γ", "conduction_bottom_at": "Γ", "valence_spin_splitting_meV": 0, "valence_spin_splitting_coefficient_α_eV_Å": "under 0.05", "conduction_spin_splitting_meV": 0, "conduction_spin_splitting_coefficient_α_eV_Å": "under 0.05"}, "structure": {"cell": {"a": 3.904, "b": 17.589, "c": 12.666}, "sites": [["K", "4a", 0, 0.1056, 0], ["K", "4a", 0, 0.1309, 0.3714], ["Li", "4a", 0, 0.4406, 0.2355], ["Mg", "4a", 0, 0.2097, 0.6591], ["Cl", "4a", 0, 0.0684, 0.6354], ["Cl", "4a", 0, 0.2825, 0.0272], ["Cl", "4a", 0, 0.307, 0.2935], ["Cl", "4a", 0, 0.3466, 0.6801], ["Cl", "4a", 0, 0.5005, 0.3927]], "relaxed_in": "r²SCAN+rVV10", "starting_structure": "a calculated one from the Alexandria database"}, "ground_state": {"method": "r²SCAN+rVV10", "program": "dft", "energy_above_hull_meV_per_atom": 20, "magnetic_order": "none"}, "notes_on_the_results": {"notes": ["Without the coupling, neither edge is a threefold level that lies clear of the other bands, so no split-off energy is given.", "Spins at the valence edge: the band's two branches lie within 1 meV of each other. Near Γ they have no splitting that is linear in k, or one with a coefficient under 0.05 eV Å. The fit gives about 0.015, which is too small to be resolved here.", "Spins at the conduction edge: the band's two branches lie within 1 meV of each other. Near Γ they have no splitting that is linear in k, or one with a coefficient under 0.05 eV Å."]}, "run_times": {"this_property": ["r²SCAN single point, 2 runs (18 atoms): 12 s (24 k-points) and 26 s (120 k-points) on 4 vCPUs (AMD EPYC).", "r²SCAN single point with band energies (18 atoms, 24 k-points, bands at 48 k-points): 8 s on 16 vCPUs (AMD EPYC).", "r²SCAN single point with band energies (18 atoms, 24 k-points, bands at 4 k-points): 15 s on 4 vCPUs (AMD EPYC).", "r²SCAN+SOC single point with band energies (18 atoms, 24 k-points, with a search for the band edges over many further k-points): 61 s on 16 vCPUs (Intel Xeon).", "Together these used 22 vCPU-minutes."]}}